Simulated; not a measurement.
{"formula": "Ba3OsO6", "space_group": "P-1", "property": "magnetic ground state among collinear orders", "method": {"name": "r²SCAN", "program": "dft", "known_error": "On oxides and halides that come out as metals without a U in our tests, it told rightly whether a magnet has a net moment or is an antiferromagnet in 25 of 44, and gave moments to 32 of 38 that have no magnetic order. Its competing phases and elements may have used any of our builds. Put on one zero, their energies agreed within 0.13 meV per atom in nine of ten, but about one magnetic run in fifty ended in another state."}, "notes": ["The moments are spins alone, and a site's is that within a sphere whose radius is about 0.4 of its atom's shortest bond. That holds only a third to three quarters of a 4d or 5d ion's spin.", "A label such as O3 counts that element's sites, in the structure's order.", "The values with spin–orbit coupling rest on a further run, with no atom moved and the spins started along c. All the others leave it out.", "Without a U, r²SCAN can turn an insulating oxide or halide with moments into a metal.", "The magnetic orders were compared without spin–orbit coupling, which is strong on Os, and can change which is lowest.", "r²SCAN can give a metal moments that are too large, or that the real one lacks, and can choose the wrong order."], "caution": "Some of these results are doubtful; see the notes after them.", "structure": {"cell": {"a": 5.993, "b": 6.099, "c": 6.275, "alpha": 118.33, "beta": 90.52, "gamma": 119.06}, "sites": [["Ba", "1a", 0, 0, 0], ["Ba", "2i", 0.2459, 0.4902, 0.727], ["Os", "1f", 0.5, 0, 0.5], ["O", "2i", 0.2211, 0.0027, 0.3549], ["O", "2i", 0.2542, 0.5619, 0.3346], ["O", "2i", 0.3832, 0.0629, 0.7933]], "relaxed_in": "r²SCAN", "starting_structure": "a calculated one, made by putting other elements into a structure from the Materials Project or the Crystallography Open Database and relaxing it with the learned potential PET-OMat"}, "values": {"magnetic_order": "antiferromagnetic", "kind_of_order_is_decided_in_this_method": true, "net_moment_μB_per_formula_unit": 0.0, "site_moments_μB": {"Os": [0.86, -0.86], "O3": [0.05, -0.05], "O2": [0.1, -0.1], "O1": [0.06, -0.06]}, "with_spin_orbit": {"sizes_of_spin_moments_μB": {"Os": 0.82}}, "without_it_on_the_same_k_points": {"sizes_of_spin_moments_μB": {"Os": 0.86}}, "list_of_orders": [{"order": "spins opposed in half of the Os–Os pairs at 6.06 Å, all at 6.10 Å and half at 6.32 Å", "energy_meV_per_magnetic_atom": -6.6}, {"order": "the ground state's order (spins opposed in half of the Os–Os pairs at 6.06 Å, all at 6.10 Å and 2/3 at 6.32 Å)", "energy_meV_per_magnetic_atom": -6.4}, {"order": "spins opposed in half of the Os–Os pairs at 6.06 Å, all at 6.10 Å and 1/3 at 6.32 Å", "energy_meV_per_magnetic_atom": -4.2}, {"order": "spins opposed in 1/4 of the Os–Os pairs at 6.06 Å, half at 6.10 Å and 1/3 at 6.32 Å", "energy_meV_per_magnetic_atom": -0.1}, {"order": "parallel spins", "energy_meV_per_magnetic_atom": 0}, {"order": "spins opposed in all of the Os–Os pairs at 6.06 Å, none at 6.10 Å and 1/3 at 6.32 Å", "energy_meV_per_magnetic_atom": 3.4}]}, "ground_state": {"method": "r²SCAN", "program": "dft", "energy_above_hull_meV_per_atom": 26}, "notes_on_the_results": {"notes": ["By their coarse meshes of k-points, the list's energies can be several meV off.", "The crystal's relaxation began in space group C2/m with 10 atoms in the primitive cell, and didn't keep that symmetry.", "Spins are parallel out to 5.99 Å, and opposed in all of the Os–Os pairs at 6.10 Å and in all at 6.13 Å. The spins form alternating (010) layers, 4.5 Å apart. With its spins parallel, the net moment is 2.00 μB per formula unit, which counts the spin outside the spheres too.", "This is the lowest state found from ten collinear starts. The list's distances and energies, per Os, are from rougher runs with fewer k-points, on the structure to which parallel spins first relaxed. With the two compared states relaxed and with the full k-points, this state lies 11.3 meV per Os below parallel spins. The order that is lowest in the list has no final run to set against this one, so the pattern of the opposed spins is in doubt. The list leaves out further states, from +0.4 up.", "Parallel spins gain 12.3 meV per Os by a distortion that changes the crystal's symmetry, to which an opposed order led, and the comparison allows for that.", "Spin–orbit coupling takes the ground state's density of states at the Fermi level from 0.25 to 0.04 per eV per atom."]}}